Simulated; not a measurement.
{"formula": "HfZrTiNb", "space_group": "P4mm", "property": "optical response and colour of a metal", "method": {"name": "r²SCAN", "program": "dft", "known_error": "In our tests on 21 metals, its reflectance near 633 nm missed the measured one by 4 percentage points in the median, but by 19 to 28 in copper, TiN and AuAl₂, and in an earlier test by 38 in VN."}, "notes": ["The spectrum is that of independent particles, without local fields or spin–orbit coupling. The free electrons' damping isn't calculated, but taken as 0.1 eV. The transitions between bands are smeared by 0.1 eV, and their lifetimes, which would smooth peaks and dips, are left out.", "A reflectance is a flat surface's at normal incidence, and the colour is that of its mirror reflection in daylight. They and ε are means over polarisations. The film is free-standing and has that mean ε, and the sunlight is AM1.5G. The sphere is far smaller than the wavelength, and a value for a range is a mean over photon energy.", "The lowest plasmon is taken as the first energy at which ε₁ rises through zero with an ε₂ under 2, or under 5 if that zero is sharp. The strongest peak of energy loss can lie far higher. Over 8 eV ε₁ often grazes zero, so the plasmon can be many eV wide, and another zero could have counted. Its energy hasn't been tested against measurement."], "structure": {"cell": {"a": 3.458, "c": 6.798}, "sites": [["Hf", "1a", 0, 0, 0], ["Zr", "1b", 0.5, 0.5, 0.2905], ["Ti", "1b", 0.5, 0.5, 0.7332], ["Nb", "1a", 0, 0, 0.5624]], "relaxed_in": "r²SCAN", "starting_structure": "a calculated one from the Alexandria database"}, "values": {"unscreened_plasma_energy_of_free_electrons_eV": 4.28, "least_unscreened_plasma_energy_over_polarisations_eV": 3.62, "polarisation_of_plasmon_and_onset": "across c", "lowest_plasmon_eV": 12.44, "interband_onset_eV": null, "reflectance_percent": {"450 nm": 53, "550 nm": 58, "633 nm": 60, "650 nm": 60}, "permittivity_at_633_nm": {"ε1": -4.5, "ε2": 25}, "interband_ε2": {"0.5 eV": 69, "0.75 eV": 60, "1 eV": 55, "1.25 eV": 38, "1.5 eV": 29, "2 eV": 24, "3 eV": 16, "5 eV": 9.0}, "plasmonic_quality_−ε1/ε2_at_633_nm": 0.18, "colour_CIELAB": {"L*": 81, "a*": -1, "b*": 4, "C*": 4}, "sunlight_absorbed_by_an_opaque_piece_percent": 37, "daylight_through_a_10_nm_film_percent": 20, "width_of_hyperbolic_range_eV": 0.0, "absorption_of_a_small_sphere_in_water_um2_per_um3": {"400 to 700 nm": 14, "700 to 1350 nm": 4.2}, "mean_interband_ε2_from_800_to_2500_nm": 50}, "ground_state": {"method": "r²SCAN", "program": "dft", "energy_above_hull_meV_per_atom": 105, "magnetic_order": "none"}, "notes_on_the_results": {"notes": ["The free electrons' plasma energy is 4.28 eV (4.6 across c and 3.6 along c). The plasmon is given for light polarised across c, where the crystal conducts best. That polarisation's ε₁ first rises through zero at 3.67 eV, but with an ε₂ of 13 that is too damped to count as a plasmon. The lowest zero that is sharp, or has little loss, is the plasmon at 12.44 eV.", "For light polarised across c, the ε₂ of the transitions between bands is already over 1 at 0.3 eV, the lowest energy that is looked at, so no onset is given. A clear window, in which it stays under 1 just above the plasmon, is looked for only where the plasmon lies under 5 eV.", "At 633 nm, depending on the polarisation, it reflects 57% across c and 65% along c, a contrast of 8 points.", "The absorption of a small sphere of it in water has no strong, clear peak between 0.5 and 5 eV, but rises to 51 μm² per μm³ by 5 eV. The sphere's plasmon needs ε₁ near −3.5 and a small ε₂.", "From 0.48 eV to 1.06 eV, ε₁ is negative for one polarisation and positive for another, and that is the widest of several such stretches. But to count as hyperbolic it has to be larger in size than ε₂ in both, and no such range is 0.05 eV wide. Within that stretch it comes nearest at 0.88 eV, where ε is −25 + 58i across c and 27 + 63i along c."]}, "run_times": {"this_property": ["r²SCAN single point with independent-particle optics (4 atoms, 810 k-points, 405-point k-mesh for the optics, 77 bands, k·p interpolation between the k-points): 56 s on 4 vCPUs (Intel Xeon)."]}}